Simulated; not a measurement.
{"material": "P6₃/mmc Ta₂GaC(0001) on Fd-3m LiZn(111)", "family": "joints between two conductors", "design": {"substrate": "LiZn", "film": "Ta2GaC", "fit": 1}, "method": "One abrupt interface between two stoichiometric slabs in vacuum, at 0 K, with the film strained to the substrate. Indices are on the axes of each space group's standard setting. Each crystal was relaxed beforehand in r²SCAN+rVV10 in VASP. The learned potential PET-MAD ranked its faces and endings, and with D3 chose the arrangement, and but for magnetic metals and some other magnets set the film's thinning and inner displacements and each slab's far face, which DFT holds as they are. r²SCAN+rVV10 in our DFT code (PAW, 480 eV, dipole correction) relaxed up to 6 Å on each side of the interface, and the same atoms of each slab alone, for up to three pairs of endings. The values are those of the pair with the highest work of separation less the cost of its two cuts, which is the potential's less what the bare slabs gain in DFT.", "check_against_measurements": {"summary": "The works were compared with published values for 30 pairs. The 6 pairs of solid elements, whose values rest on estimated surface energies, were 0.27 J/m² off (root mean square), but the 24 of a metal on a carbide, nitride or boride, mostly measured as liquid drops and then raised by 28% (the median by which the solid metals' calculated surface energies exceed their liquids' measured surface tensions), were 1.3 J/m² too high on average, and their differences hardly beat predicting none (1.15 against 1.26 J/m²). The work functions of 41 faces, nearly all of elements, were 0.31 eV off, and 0.11 eV too low on average. Works between other compounds, and the distance, are unchecked. About a fifth of the library was added after this comparison: most of its magnets, ordered alloys and semimetals, every crystal of over 24 atoms, and those with Pr, Nd or a noble gas.", "properties": {"work of separation": {"bar": "missed, with an error in a change of 1.18 J/m², against a bar of 0.45 and 1.44 for predicting no change", "least_change_taken_as_resolved": "1.45 J/m²"}, "contact potential": {"bar": "missed, with an error in a change of 0.41 eV, against a bar of 0.30 and 0.82 for predicting no change", "least_change_taken_as_resolved": "0.45 eV"}}}, "warnings": ["Nothing tests how far the two crystals would react in time, or whether this interface could be grown. Other faces, endings or oxygen contents can give very different values."], "caution": "Some of these results are doubtful; see the notes after them.", "substrate": {"formula": "LiZn", "space_group": "Fd-3m", "lattice_lengths_A": [6.076, 6.076, 6.076], "face": "(111)", "cells_in_the_ending": 1, "outer_planes_before_relaxing": "Li, Zn at 0.9 Å, Zn at 1.8 Å, Li at 2.6 Å", "on_the_relaxed_bare_face": "each element's outermost atom lies at a depth of 0.0 Å for Li and 1.2 Å for Zn", "bare_work_function_eV": 2.98}, "film": {"formula": "Ta2GaC", "space_group": "P6_3/mmc", "lattice_lengths_A": [3.097, 3.097, 13.534], "face": "(0001)", "cells_in_the_ending": 1, "outer_planes_before_relaxing": "Ta, C at 1.2 Å, Ta at 2.5 Å", "on_the_relaxed_bare_face": "each element's outermost atom lies at a depth of 0.0 Å for Ta, 1.1 Å for C and 4.3 Å for Ga", "note": "The lattice lengths are the unstrained crystal's, and the bare levels the strained film's.", "bare_work_function_eV": 5.01}, "fit": "7 cells of Ta₂GaC(0001) on 4 of LiZn(111), with [1-540] along [10-1], in 64.0 Å² and 120 atoms; the film is strained by +4.9% and +4.9% in the plane and −5.0% along its normal", "values": {"work_of_separation_J_per_m2": 2.67, "shortest_distance_across_A": 2.72, "contact_potential_eV": 2.03}, "standard_errors": {}, "definitions": {"work_of_separation_J_per_m2": "The energy to part the interface into two relaxed slabs, with the film still strained.", "shortest_distance_across_A": "The shortest distance between an atom of the substrate and one of the film.", "contact_potential_eV": "The film's work function less the substrate's, on the bare faces that join."}, "search": ["the learned potential PET-MAD, with D3's dispersion, relaxed 32 placings of 2 pairs of endings, and has a work of separation of 3.02 J/m² for this one", "LiZn ends, before relaxing and in one cell of its face, in Li, Zn at 0.9 Å, Zn at 1.8 Å, Li at 2.6 Å", "Ta₂GaC ends, before relaxing and in one cell of its face, in Ta, C at 1.2 Å, Ta at 2.5 Å"], "other_endings": ["in the same DFT with Ta₂GaC ending in Ga, Ta at 2.1 Å, which ranks 0.30 J/m² behind: contact potential +1.37 eV and work of separation 2.41 J/m², with a bare work function of 4.34 eV for Ta₂GaC and Ga–Zn nearest across (its joined cell's furthest atom, of Ga, moved 1.36 Å; less sure, for a rearranged joined cell)"], "bonding": "shortest distance across 2.72 Å (Ta–Zn, the film's atom first); contacts within 1.17 times their covalent radii and 0.7 Å of both atoms' shortest: Ta–Zn 23.5 per nm² at 2.72–3.41 Å, Ta–Li 17.2 per nm² at 2.78–3.47 Å", "structure": {"cell_A": [[8.593, 0.0, 0.0], [-4.297, 7.442, 0.0], [0.0, 0.0, 40.32]], "symbols": "Li Zn Zn Li Li Zn Zn Li Li Zn Zn Li Li Zn Zn Li Li Zn Zn Li Li Zn Zn Li Li Zn Zn Li Li Zn Zn Li Li Zn Zn Li Li Zn Zn Li Li Zn Zn Li Li Zn Zn Li Li Zn Zn Li Li Zn Zn Li Li Zn Zn Li Li Zn Zn Li Ga Ta C Ta Ga Ta C Ta Ga Ta C Ta Ga Ta C Ta Ga Ta C Ta Ga Ta C Ta Ga Ta C Ta Ga Ta C Ta Ga Ta C Ta Ga Ta C Ta Ga Ta C Ta Ga Ta C Ta Ga Ta C Ta Ga Ta C Ta", "substrate_atoms": 64, "positions_from_the_learned_potential_A": [[0.0, 0.01, 7.35], [2.15, 1.24, 8.54], [-0.0, 2.48, 9.01], [0.0, 0.0, 10.02], [2.15, 1.24, 11.03], [-0.0, 2.48, 11.74], [0.0, 0.0, 12.64], [2.15, 1.24, 13.52], [0.0, 2.48, 14.39], [0.0, 0.0, 15.27], [2.1, 1.2, 16.11], [-0.03, 2.62, 16.86], [-0.05, 0.48, 17.83], [2.67, 1.26, 18.63], [1.02, 2.5, 19.97], [3.7, 3.43, 19.86], [-2.15, 3.73, 7.35], [-0.0, 4.96, 8.54], [-2.15, 6.2, 9.01], [-2.15, 3.72, 10.02], [0.0, 4.96, 11.03], [-2.15, 6.2, 11.74], [-2.15, 3.72, 12.64], [0.0, 4.96, 13.52], [-2.15, 6.2, 14.39], [-2.15, 3.72, 15.27], [-0.0, 5.03, 16.12], [-2.13, 6.19, 17.32], [6.02, 3.56, 17.8], [-0.3, 4.46, 18.63], [-2.48, 4.71, 20.07], [-0.67, 6.59, 19.97], [4.3, 0.01, 7.35], [6.44, 1.24, 8.54], [4.3, 2.48, 9.01], [4.3, 0.0, 10.02], [6.45, 1.24, 11.03], [4.3, 2.48, 11.74], [4.3, -0.0, 12.64], [6.44, 1.24, 13.52], [4.3, 2.48, 14.39], [4.3, -0.0, 15.27], [6.45, 1.26, 16.04], [4.21, 2.37, 16.9], [0.49, 7.36, 17.87], [2.74, 7.28, 19.93], [4.87, 1.41, 19.97], [7.2, 2.32, 19.72], [2.15, 3.73, 7.35], [4.3, 4.96, 8.54], [2.15, 6.2, 9.01], [2.15, 3.72, 10.02], [4.3, 4.96, 11.03], [2.15, 6.2, 11.74], [2.15, 3.72, 12.64], [4.3, 4.96, 13.52], [2.15, 6.2, 14.39], [2.15, 3.72, 15.27], [4.33, 4.94, 16.1], [2.29, 6.17, 16.96], [2.07, 3.73, 17.78], [4.07, 5.46, 18.63], [1.64, 5.16, 19.96], [-3.26, 7.26, 19.99], [0.91, 2.3, 32.97], [0.29, 4.08, 30.9], [2.14, 3.73, 29.73], [0.9, 2.31, 28.56], [0.29, 4.08, 26.51], [0.92, 2.35, 24.42], [2.14, 3.73, 23.17], [0.23, 4.1, 22.05], [-1.54, 4.43, 32.97], [-2.16, 6.21, 30.9], [-0.32, 5.85, 29.73], [-1.55, 4.44, 28.56], [-2.16, 6.21, 26.51], [-1.53, 4.41, 24.46], [-0.3, 5.85, 23.31], [-2.16, 6.19, 22.3], [6.44, 1.24, 32.97], [5.82, 3.02, 30.9], [-0.93, 2.66, 29.73], [6.43, 1.25, 28.56], [5.82, 3.02, 26.51], [6.43, 1.24, 24.43], [-0.95, 2.68, 23.27], [5.76, 3.01, 22.16], [4.6, 6.56, 32.97], [-0.32, 0.89, 30.9], [1.52, 0.54, 29.73], [4.59, 6.56, 28.56], [-0.32, 0.89, 26.51], [4.57, 6.57, 24.46], [1.52, 0.57, 23.31], [-0.3, 0.94, 22.15], [3.98, 3.37, 32.97], [3.36, 5.14, 30.9], [5.21, 4.79, 29.73], [3.97, 3.37, 28.56], [3.36, 5.14, 26.51], [3.94, 3.37, 24.42], [5.19, 4.77, 23.34], [3.43, 5.2, 22.06], [3.37, 0.18, 32.97], [2.75, 1.95, 30.9], [4.59, 1.6, 29.73], [3.36, 0.18, 28.56], [2.75, 1.95, 26.51], [3.37, 0.2, 24.46], [4.57, 1.58, 23.3], [2.76, 1.88, 22.06], [1.53, 5.49, 32.97], [0.91, 7.27, 30.9], [2.75, 6.92, 29.73], [1.52, 5.5, 28.56], [0.91, 7.27, 26.51], [1.52, 5.47, 24.42], [2.77, 6.91, 23.29], [0.95, 7.25, 22.15]], "relaxed_positions_A": [[0.0, 0.01, 7.35], [2.15, 1.24, 8.54], [-0.0, 2.48, 9.01], [0.0, 0.0, 10.02], [2.15, 1.24, 11.03], [0.0, 2.48, 11.74], [0.0, 0.0, 12.64], [2.15, 1.24, 13.52], [0.0, 2.48, 14.39], [0.0, 0.0, 15.27], [2.05, 1.23, 16.13], [-0.07, 2.65, 16.87], [-0.09, 0.52, 17.86], [2.62, 1.29, 18.67], [1.02, 2.54, 20.04], [3.66, 3.46, 19.92], [-2.15, 3.73, 7.35], [-0.0, 4.96, 8.54], [-2.15, 6.2, 9.01], [-2.15, 3.72, 10.02], [0.0, 4.96, 11.03], [-2.15, 6.2, 11.74], [-2.15, 3.72, 12.64], [0.0, 4.96, 13.52], [-2.15, 6.2, 14.39], [-2.15, 3.72, 15.27], [-0.04, 5.07, 16.13], [-2.16, 6.23, 17.37], [6.01, 3.55, 17.83], [-0.33, 4.48, 18.66], [-2.52, 4.71, 20.09], [-0.68, 6.62, 19.99], [4.3, 0.01, 7.35], [6.44, 1.24, 8.54], [4.3, 2.48, 9.01], [4.3, 0.0, 10.02], [6.45, 1.24, 11.03], [4.3, 2.48, 11.74], [4.3, 0.0, 12.64], [6.44, 1.24, 13.52], [4.3, 2.48, 14.39], [4.3, 0.0, 15.27], [6.41, 1.27, 16.05], [4.17, 2.38, 16.94], [0.48, 7.38, 17.91], [2.7, 7.29, 19.98], [4.85, 1.44, 20.02], [7.21, 2.33, 19.76], [2.15, 3.73, 7.35], [4.3, 4.96, 8.54], [2.15, 6.2, 9.01], [2.15, 3.72, 10.02], [4.3, 4.96, 11.03], [2.15, 6.2, 11.74], [2.15, 3.72, 12.64], [4.3, 4.96, 13.52], [2.15, 6.2, 14.39], [2.15, 3.72, 15.27], [4.29, 4.94, 16.11], [2.24, 6.18, 16.97], [2.04, 3.74, 17.8], [4.03, 5.45, 18.62], [1.61, 5.16, 20.02], [-3.3, 7.26, 20.01], [0.91, 2.32, 33.03], [0.29, 4.1, 30.96], [2.13, 3.74, 29.79], [0.9, 2.33, 28.61], [0.29, 4.1, 26.56], [0.9, 2.34, 24.48], [2.13, 3.74, 23.26], [0.25, 4.1, 22.16], [-1.55, 4.45, 33.03], [-2.17, 6.22, 30.96], [-0.32, 5.87, 29.79], [-1.56, 4.45, 28.61], [-2.17, 6.22, 26.56], [-1.56, 4.44, 24.52], [-0.31, 5.86, 23.36], [-2.17, 6.21, 22.33], [6.43, 1.26, 33.03], [5.81, 3.03, 30.96], [-0.94, 2.68, 29.79], [6.42, 1.26, 28.61], [5.81, 3.03, 26.56], [6.41, 1.26, 24.49], [-0.96, 2.69, 23.32], [5.76, 3.03, 22.22], [4.59, 6.57, 33.03], [-0.32, 0.91, 30.96], [1.52, 0.55, 29.79], [4.58, 6.58, 28.61], [-0.33, 0.91, 26.56], [4.56, 6.58, 24.52], [1.51, 0.58, 23.37], [-0.3, 0.92, 22.21], [3.98, 3.38, 33.03], [3.36, 5.16, 30.96], [5.2, 4.81, 29.79], [3.97, 3.39, 28.61], [3.36, 5.16, 26.56], [3.93, 3.39, 24.49], [5.18, 4.79, 23.38], [3.41, 5.2, 22.16], [3.36, 0.2, 33.03], [2.74, 1.97, 30.96], [4.59, 1.62, 29.79], [3.35, 0.2, 28.61], [2.74, 1.97, 26.56], [3.35, 0.21, 24.52], [4.57, 1.59, 23.35], [2.76, 1.91, 22.15], [1.52, 5.51, 33.03], [0.9, 7.29, 30.96], [2.74, 6.93, 29.79], [1.51, 5.52, 28.61], [0.9, 7.29, 26.56], [1.5, 5.49, 24.49], [2.75, 6.92, 23.34], [0.93, 7.25, 22.22]], "largest_force_eV_per_A": 0.047}, "notes_on_the_results": {"warnings": ["The joined cell has rearranged, moving an atom of Zn in LiZn by 1.9 Å, and another search could end elsewhere."]}, "run_times": ["structure search with the learned potential PET-MAD and D3 (120 atoms): 231 s on 16 vCPUs (AMD EPYC).", "r²SCAN+rVV10 relaxation of a slab in our DFT code, 5 runs (56 to 120 atoms): 30 to 168 s each on 16 vCPUs (AMD EPYC).", "r²SCAN+rVV10 single point of a slab in our DFT code, 5 runs (56 to 120 atoms): 26 to 204 s each on 16 vCPUs (AMD EPYC)."]}